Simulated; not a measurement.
{"formula": "VNi15In4", "space_group": "P4/mmm", "property": "relaxed structure and formation energy", "method": {"name": "r²SCAN", "program": "dft", "known_error": "On magnetic metals in our tests, it missed measured formation enthalpies by 0.08 eV per atom and volumes by 2% on average. Its competing phases and elements may have used any of our builds. Put on one zero, their energies agreed within 0.13 meV per atom in nine of ten, but about one magnetic run in fifty ended in another state."}, "notes": ["A learned potential took the relaxation's first steps, and DFT finished it. No distortion of lower symmetry was looked for, except any that an order of spins or orbitals brings, so the crystal may be unstable against one.", "The hull is built from a list of measured and predicted phases of these elements, in the same method. Most of those were relaxed by a learned potential and then loosely by DFT, which in a few left the potential's cell as it was.", "In our tests the cohesive energies of 22 transition metals missed by 0.4 eV per atom on average, and a compound carries its elements' errors in proportion.", "The states at the Fermi level are averaged over about 0.1 eV.", "A label such as Ni1 counts that element's sites, in the structure's order.", "The formation energy is relative to bcc V, ferromagnetic fcc Ni and tetragonal In.", "Our list of phases has no other structure of this formula, so none was compared."], "caution": "Some of these results are doubtful; see the notes after them.", "structure": {"cell": {"a": 3.663, "c": 18.269}, "sites": [["V", "1a", 0, 0, 0], ["Ni", "1c", 0.5, 0.5, 0], ["Ni", "2e", 0, 0.5, 0.5], ["Ni", "2h", 0.5, 0.5, 0.193], ["Ni", "2h", 0.5, 0.5, 0.3972], ["Ni", "4i", 0, 0.5, 0.0889], ["Ni", "4i", 0, 0.5, 0.2955], ["In", "2g", 0, 0, 0.1935], ["In", "2g", 0, 0, 0.3976]], "relaxed_in": "r²SCAN", "before_relaxation": {"source": "a guess, made by putting other elements into a known structure and scaling its cell", "space_group": "P4/mmm", "cell": {"a": 3.701, "c": 18.518}, "sites": [["V", "1a", 0, 0, 0], ["Ni", "1c", 0.5, 0.5, 0], ["Ni", "2e", 0, 0.5, 0.5], ["Ni", "2h", 0.5, 0.5, 0.1983], ["Ni", "2h", 0.5, 0.5, 0.3992], ["Ni", "4i", 0, 0.5, 0.0967], ["Ni", "4i", 0, 0.5, 0.2992], ["In", "2g", 0, 0, 0.2003], ["In", "2g", 0, 0, 0.3999]]}}, "values": {"formation_energy_eV_per_atom": -0.088, "energy_above_hull_meV_per_atom": 45, "cohesive_energy_eV_per_atom": 4.29, "band_gap_eV": 0.0, "states_at_fermi_level_per_eV_per_atom": 0.59, "unenhanced_sommerfeld_coefficient_mJ_per_K2_per_mol_of_atoms": 1.38, "density_g_per_cm3": 9.42, "volume_Å3_per_atom": 12.25, "magnetic_order": "ferromagnetic", "kind_of_order_is_decided_in_this_method": false, "net_moment_μB_per_formula_unit": 2.66, "dimensions_of_bonding": 3, "is_polar": false, "nearest_neighbours_Å": {"Ni–Ni": 2.45, "V–Ni": 2.45, "Ni–In": 2.59}, "neighbours": {"V": "12 Ni (8 at 2.45 and 4 at 2.59 Å) [cuboctahedron]", "Ni1": "8 Ni at 2.45 Å and 4 V at 2.59 Å [cuboctahedron]", "Ni2 and Ni6": "8 Ni at 2.59 to 2.62 Å and 4 In at 2.61 to 2.62 Å [cuboctahedron]", "Ni3 and Ni4": "4 In at 2.59 Å and 8 Ni at 2.61 to 2.64 Å [cuboctahedron]", "Ni5": "2 V at 2.45 Å, 8 Ni (2 at 2.45, 4 at 2.59 and 2 at 2.64 Å) and 2 In at 2.65 Å [cuboctahedron]", "In1 and In2": "12 Ni at 2.59 to 2.65 Å [cuboctahedron]"}, "shortest_distances_of_other_pairs_Å": {"V–In": 3.54, "V–V": 3.66, "In–In": 3.66}, "lowest_mixture_of_other_formulas": [{"formula": "NiIn", "space_group": "P6/mmm", "share_of_atoms": 0.4, "formation_energy_eV_per_atom": -0.222, "structure_is_from": "the Materials Project"}, {"formula": "Ni", "share_of_atoms": 0.4}, {"formula": "VNi3", "space_group": "I4/mmm", "share_of_atoms": 0.2, "formation_energy_eV_per_atom": -0.223, "structure_is_from": "the Materials Project"}], "energy_above_that_mixture_meV_per_atom": 45}, "notes_on_the_results": {"notes": ["The magnetic order is undecided, since the lowest states are too close to rank with confidence. DFT often gives a metal weak moments that the real one lacks, so this one's may not be real."]}, "run_times": {"relaxation_and_ground_state": ["The learned potential PET-OMat, first guess at the structure, which DFT may not use (20 atoms): 10 s on 4 vCPUs (Intel Xeon).", "r²SCAN single point, 2 runs (20 atoms): 31 s (256 k-points, light settings) and 49 s (36 k-points, spin-polarised) on 4 vCPUs (Intel Xeon).", "r²SCAN single point, 19 runs (spin-polarised): from 22 s (20 atoms, 256 k-points, light settings) to 5.7 min (40 atoms, 128 k-points, light settings) on 16 vCPUs (Intel Xeon), summing to 31 min.", "r²SCAN relaxation (20 atoms, 144 k-points, spin-polarised, 5 steps): 45 s on 16 vCPUs (Intel Xeon).", "r²SCAN single point, 8 runs (spin-polarised, light settings): from 3.6 min to 22 min (both of those: 40 atoms, 128 k-points) on 16 vCPUs, summing to 95 min.", "r²SCAN single point with band energies (20 atoms, 900 k-points, bands at 124 k-points, spin-polarised): 82 s on 16 vCPUs (Intel Xeon).", "Together these used 34 vCPU-hours."]}}